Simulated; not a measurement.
{"formula": "Y4NiRu2", "space_group": "R-3m", "property": "optical response and colour of a metal", "method": {"name": "r²SCAN", "program": "dft", "known_error": "In our tests on 21 metals, its reflectance near 633 nm missed the measured one by 4 percentage points in the median, but by 19 to 28 in copper, TiN and AuAl₂, and in an earlier test by 38 in VN."}, "notes": ["The spectrum is that of independent particles, without local fields or spin–orbit coupling. The free electrons' damping isn't calculated, but taken as 0.1 eV. The transitions between bands are smeared by 0.1 eV, and their lifetimes, which would smooth peaks and dips, are left out.", "A reflectance is a flat surface's at normal incidence, and the colour is that of its mirror reflection in daylight. They and ε are means over polarisations. The film is free-standing and has that mean ε, and the sunlight is AM1.5G. The sphere is far smaller than the wavelength, and a value for a range is a mean over photon energy.", "The lowest plasmon is taken as the first energy at which ε₁ rises through zero with an ε₂ under 2, or under 5 if that zero is sharp. The strongest peak of energy loss can lie far higher. Over 8 eV ε₁ often grazes zero, so the plasmon can be many eV wide, and another zero could have counted. Its energy hasn't been tested against measurement."], "structure": {"cell": {"a": 4.769, "c": 23.425}, "sites": [["Y", "6c", 0, 0, 0.1256], ["Y", "6c", 0, 0, 0.3761], ["Ni", "3a", 0, 0, 0], ["Ru", "6c", 0, 0, 0.2525]], "relaxed_in": "r²SCAN", "starting_structure": "a calculated one from the Alexandria database"}, "values": {"unscreened_plasma_energy_of_free_electrons_eV": 3.36, "least_unscreened_plasma_energy_over_polarisations_eV": 2.97, "polarisation_of_plasmon_and_onset": "across c", "lowest_plasmon_eV": 11.03, "interband_onset_eV": null, "reflectance_percent": {"450 nm": 46, "550 nm": 51, "633 nm": 55, "650 nm": 56}, "permittivity_at_633_nm": {"ε1": -3.3, "ε2": 16}, "interband_ε2": {"0.5 eV": 54, "0.75 eV": 57, "1 eV": 43, "1.25 eV": 31, "1.5 eV": 25, "2 eV": 16, "3 eV": 12, "5 eV": 8.9}, "plasmonic_quality_−ε1/ε2_at_633_nm": 0.2, "colour_CIELAB": {"L*": 76, "a*": 2, "b*": 5, "C*": 6}, "sunlight_absorbed_by_an_opaque_piece_percent": 42, "daylight_through_a_10_nm_film_percent": 30, "width_of_hyperbolic_range_eV": 0.0, "absorption_of_a_small_sphere_in_water_um2_per_um3": {"400 to 700 nm": 18, "700 to 1350 nm": 5.2}, "mean_interband_ε2_from_800_to_2500_nm": 42}, "ground_state": {"method": "r²SCAN", "program": "dft", "energy_above_hull_meV_per_atom": 55, "magnetic_order": "none"}, "notes_on_the_results": {"notes": ["The free electrons' plasma energy is 3.36 eV (3.5 across c and 3.0 along c). The plasmon is given for light polarised across c, where the crystal conducts best. That polarisation's ε₁ first rises through zero at 0.67 eV, but with an ε₂ of 56 that is too damped to count as a plasmon. The lowest zero that is sharp, or has little loss, is the plasmon at 11.03 eV.", "For light polarised across c, the ε₂ of the transitions between bands is already over 1 at 0.3 eV, the lowest energy that is looked at, so no onset is given. A clear window, in which it stays under 1 just above the plasmon, is looked for only where the plasmon lies under 5 eV.", "At 633 nm, depending on the polarisation, it reflects 54% across c and 56% along c, a contrast of 2 points.", "The absorption of a small sphere of it in water has no strong, clear peak between 0.5 and 5 eV, but rises to 56 μm² per μm³ by 5 eV. The sphere's plasmon needs ε₁ near −3.5 and a small ε₂.", "From 2.42 eV to 2.89 eV, ε₁ is negative for one polarisation and positive for another, and that is the widest of several such stretches. But to count as hyperbolic it has to be larger in size than ε₂ in both, and no such range is 0.05 eV wide. Within that stretch it comes nearest at 2.76 eV, where ε is 0.78 + 13i across c and −0.61 + 12i along c."]}, "run_times": {"this_property": ["r²SCAN single point with independent-particle optics (7 atoms, 500 k-points, 128 bands, k·p interpolation between the k-points): 81 s on 4 vCPUs (AMD EPYC)."]}}